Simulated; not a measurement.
{"formula": "Na3MoBr7", "space_group": "Cm", "property": "magnetic ground state among collinear orders", "method": {"name": "r²SCAN+U+rVV10 (U = 2.7 eV on Mo)", "program": "dft", "known_error": "On oxides and halides with a U in our tests, it told rightly whether a magnet has a net moment or is an antiferromagnet in 158 of 184, missed measured ordered moments by 0.3 μB on average, and gave an order to 10 of 11 that really have none. Its competing phases and elements may have used any of our builds. Put on one zero, their energies agreed within 0.13 meV per atom in nine of ten, but about one magnetic run in fifty ended in another state."}, "notes": ["The moments are spins alone, and a site's is that within a sphere whose radius is about 0.4 of its atom's shortest bond. That holds only a third to three quarters of a 4d or 5d ion's spin.", "A label such as Br5 counts that element's sites, in the structure's order."], "caution": "Some of these results are doubtful; see the notes after them.", "structure": {"cell": {"a": 11.596, "b": 8.887, "c": 7.039, "beta": 95.51}, "sites": [["Na", "2a", 0, 0, 0], ["Na", "4b", 0.173, 0.2717, 0.4829], ["Mo", "2a", 0.67, 0, 0.9873], ["Br", "2a", 0.0731, 0, 0.386], ["Br", "2a", 0.539, 0, 0.2651], ["Br", "2a", 0.8035, 0, 0.7028], ["Br", "4b", 0.0393, 0.3004, 0.8118], ["Br", "4b", 0.2974, 0.296, 0.1422]], "relaxed_in": "r²SCAN+U+rVV10 (U = 2.7 eV on Mo)", "starting_structure": "a calculated one from the Alexandria database"}, "values": {"magnetic_order": "antiferromagnetic", "kind_of_order_is_decided_in_this_method": false, "net_moment_μB_per_formula_unit": 0.0, "site_moments_μB": {"Mo": [1.63, -1.63], "Br5": [0.03, -0.03]}, "list_of_orders": [{"order": "the ground state's order (spins opposed in all of the Mo–Mo pairs at 7.04 Å and none at 7.31 Å)", "energy_meV_per_magnetic_atom": -0.6}, {"order": "spins opposed in all of the Mo–Mo pairs at 7.04 Å and half at 7.31 Å", "energy_meV_per_magnetic_atom": -0.5}, {"order": "spins opposed in all of the Mo–Mo pairs at 7.04 Å and all at 7.31 Å", "energy_meV_per_magnetic_atom": -0.4}, {"order": "parallel spins", "energy_meV_per_magnetic_atom": 0}]}, "ground_state": {"method": "r²SCAN+U+rVV10", "program": "dft", "energy_above_hull_meV_per_atom": 105}, "notes_on_the_results": {"notes": ["By their coarse meshes of k-points, the list's energies can be several meV off.", "The magnetic order is undecided, since the lowest states are too close to rank with confidence. One of them has a net moment of 2.0 μB per formula unit, and the values are for another. Spins are opposed in all of the Mo–Mo pairs at 7.04 Å and in none at 7.31 Å. The spins form alternating (001) layers, 7.0 Å apart. With its spins parallel, the net moment is 2.00 μB per formula unit, which counts the spin outside the spheres too. The spins lie 7.0 Å or more apart and hardly couple, so they would be paramagnetic at all but the lowest temperatures.", "This is the lowest state found from seven collinear starts. The list's distances and energies, per Mo, are from rougher runs with fewer k-points, on the structure relaxed from parallel spins. With the full k-points, and relaxed only where that promised a gain, this state lies 0.6 meV per Mo below parallel spins. Relaxing this order promised next to no gain, so its structure is the one to which the parallel start relaxed. The gap depends on the order: in r²SCAN+U+rVV10 and on the same k-points, another state, with a net moment of 2.0 μB per formula unit, has a gap that is 0.11 eV narrower. The list leaves out further states, from +0.2 up.", "The electrons with a U may settle in several states, and this is the lowest that a search found in this cell.", "The gap in r²SCAN+U+rVV10 may be too narrow, but a U on Mo or W can also open a gap in a crystal that is really a metal."]}}